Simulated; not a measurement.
{"title": "Ag dissolved in RhAl", "series": ["Ag in intermetallic compounds, on a host atom's site", "Guests in RhAl, on the Al site", "Guests in RhAl, on the Rh site"], "method": "Plane-wave PAW DFT in our DFT code, in a neutral periodic cell of the ideal crystal, of fixed size, at 0 K, with no zero-point energy or spin–orbit coupling. The learned potential PET-OMat-S 1.0 proposed starting structures, and gives none of the values. r²SCAN relaxed them with quicker settings: a 2×2×2 k-mesh, a smearing of 0.2 eV, coarser grids, larger cores for a host's late metals, and plane waves that fade out around 390 eV. r²SCAN's energies are single points at those structures, on a 8×8×8 mesh (interpolated from a coarser one) with that cutoff at 450 eV and a search for lower electronic and magnetic states, and are extrapolated from a smearing of 0.1 eV to none. PBEsol, RPBE and optB86b-vdW gave single points on the coarse mesh, with spin only where r²SCAN has moments and with those structures stretched to each one's own lattice, and take r²SCAN's correction for the mesh.", "definitions": "A solution energy is that of putting one guest atom in the crystal, and is positive where that costs energy. The guest comes from face-centred cubic Ag. A removed host atom goes to a reservoir at either of two limits. Each is where the host meets that pure element (face-centred cubic Rh; face-centred cubic Al) or, if that comes first, where the other element's vacancies cost nothing. Each method has its own limits, which are named as in r²SCAN. These are outer bounds, which ignore antisites, the host's other compounds and any that the guest would form. A relaxation volume is by how much the defect would swell a free crystal, from the cell's pressure. The strain energy is roughly what that swelling would take off the solution energy, and hasn't been taken off. A route's highest saddle includes the making of any vacancy, and so is its activation energy in equilibrium, along its easiest direction. Routes and sites that aren't listed aren't compared, and may be lower.", "known_errors": "These solution energies haven't been checked against measurements. In compounds, activation energies were on average 51% off the measured ones, and 9 of 10 were too high. That misses our mark for the values. In tests, a final mesh 1.6 times as dense moved 9 solution energies by 0.03 eV on average (0.9% of their size, and 0.06 eV at most). Cells of twice the size moved 15 solution energies by 0.05 eV on average (1.4% of their size, and 0.19 eV at most). VASP in our DFT code's place moved 9 solution energies by 0.01 eV on average (0.3% of their size, and 0.03 eV at most).", "doubts": ["Some of these results are doubtful; see the notes after them."], "host": {"name": "RhAl", "structure": "CsCl type", "space_group": "Pm-3m (221)", "r²SCAN lattice constants, Å": [2.979, 2.979, 2.979], "r²SCAN bulk modulus, GPa": 213, "supercell": "108 sites, at least 12.64 Å from their images", "formation energy, eV per atom": {"r²SCAN": -1.16, "PBEsol": -1.09, "RPBE": -1.06, "optB86b-vdW": -1.07}, "r²SCAN mean Bader charges, e": {"Rh": -2.15, "Al": 2.15}, "r²SCAN chemical potentials, in eV from the pure elements'": {"Rh-rich (where Al vacancies cost nothing)": {"Rh": -0.2, "Al": -2.13}, "Al-rich (where Rh vacancies cost nothing)": {"Rh": -1.98, "Al": -0.34}}}, "sites": {"on the Rh site": {"solution energy, eV": {"against pure Rh": {"r²SCAN": 2.99, "PBEsol": 2.66, "RPBE": 2.74, "optB86b-vdW": 2.72}, "Rh-rich (where Al vacancies cost nothing)": {"r²SCAN": 2.79, "PBEsol": 2.66, "RPBE": 2.5, "optB86b-vdW": 2.6}, "Al-rich (where Rh vacancies cost nothing)": {"r²SCAN": 1.01, "PBEsol": 0.73, "RPBE": 0.91, "optB86b-vdW": 0.87}}, "agreement": "r²SCAN, PBEsol, RPBE and optB86b-vdW put its value against pure Rh from 2.66 to 2.99 eV, a spread of 11% of r²SCAN's value.", "in r²SCAN": {"guest's nearest atoms' distances, Å": {"Al": [2.64, 2.64, 2.64, 2.64, 2.64, 2.64, 2.64, 2.64], "Rh": [2.98, 2.98, 2.99, 2.99, 2.99, 2.99]}, "guest's Bader charge, e": -1.13, "guest's Bader volume, Å³": 18.9, "guest's moment, μB": 0.0, "relaxation volume, Å³": 5.3, "those distances in the perfect crystal, Å": {"Al": [2.58, 2.58, 2.58, 2.58, 2.58, 2.58, 2.58, 2.58], "Rh": [2.98, 2.98, 2.98, 2.98, 2.98, 2.98]}, "guest's distance from the site, Å": 0.0, "largest move of a host atom, Å": 0.06, "strain energy of the fixed cell, eV": 0.01, "atoms around the guest (x y z from it, Å)": "Al -1.52 -1.52 -1.52; Al -1.52 -1.52 1.52; Al 1.52 -1.52 1.52; Al -1.52 1.52 -1.52; Al -1.52 1.52 1.52; Al 1.52 -1.52 -1.52; Al 1.52 1.52 -1.52; Al 1.52 1.52 1.52; Rh 0.00 0.00 -2.98; Rh 0.00 0.00 2.98; Rh 0.00 -2.99 0.00; Rh -2.99 0.00 0.00; Rh 0.00 2.99 0.00; Rh 2.99 0.00 0.00"}}, "on the Al site": {"solution energy, eV": {"against pure Al": {"r²SCAN": 2.43, "PBEsol": 2.25, "RPBE": 2.22, "optB86b-vdW": 2.18}, "Rh-rich (where Al vacancies cost nothing)": {"r²SCAN": 0.31, "PBEsol": 0.07, "RPBE": 0.32, "optB86b-vdW": 0.16}, "Al-rich (where Rh vacancies cost nothing)": {"r²SCAN": 2.09, "PBEsol": 2.01, "RPBE": 1.91, "optB86b-vdW": 1.89}}, "agreement": "r²SCAN, PBEsol, RPBE and optB86b-vdW put its value against pure Al from 2.18 to 2.43 eV, a spread of 10% of r²SCAN's value.", "in r²SCAN": {"guest's nearest atoms' distances, Å": {"Rh": [2.67, 2.67, 2.67, 2.67, 2.67, 2.67, 2.67, 2.67], "Al": [2.95, 2.95, 2.95, 2.95, 2.95, 2.95]}, "guest's Bader charge, e": -0.11, "guest's Bader volume, Å³": 14.2, "guest's moment, μB": 0.0, "relaxation volume, Å³": 4.6, "those distances in the perfect crystal, Å": {"Rh": [2.58, 2.58, 2.58, 2.58, 2.58, 2.58, 2.58, 2.58], "Al": [2.98, 2.98, 2.98, 2.98, 2.98, 2.98]}, "guest's distance from the site, Å": 0.0, "largest move of a host atom, Å": 0.09, "strain energy of the fixed cell, eV": 0.01, "atoms around the guest (x y z from it, Å)": "Rh -1.54 1.54 1.54; Rh 1.54 -1.54 -1.54; Rh 1.54 1.54 -1.54; Rh -1.54 1.54 -1.54; Rh -1.54 -1.54 1.54; Rh -1.54 -1.54 -1.54; Rh 1.54 1.54 1.54; Rh 1.54 -1.54 1.54; Al 2.95 0.00 0.00; Al 0.00 2.95 0.00; Al 0.00 0.00 2.95; Al 0.00 -2.95 0.00; Al 0.00 0.00 -2.95; Al -2.95 0.00 0.00"}}}, "compared": {"Rh-rich (where Al vacancies cost nothing)": {"lowest of these sites": {"r²SCAN": "Al site", "PBEsol": "Al site", "RPBE": "Al site", "optB86b-vdW": "Al site"}, "each route's highest saddle over the guest on its lowest site, eV": {"by Rh vacancies": {"r²SCAN": 7.6, "PBEsol": 7.82, "RPBE": 6.71, "optB86b-vdW": 7.29}, "by Al vacancies": {"r²SCAN": 2.7, "PBEsol": 2.77, "RPBE": 2.4, "optB86b-vdW": 2.55}}, "lowest of these routes": {"r²SCAN": "by Al vacancies", "PBEsol": "by Al vacancies", "RPBE": "by Al vacancies", "optB86b-vdW": "by Al vacancies"}}, "Al-rich (where Rh vacancies cost nothing)": {"lowest of these sites": {"r²SCAN": "Rh site", "PBEsol": "Rh site", "RPBE": "Rh site", "optB86b-vdW": "Rh site"}, "each route's highest saddle over the guest on its lowest site, or in a pair with a vacancy where that lies lower, eV": {"by Rh vacancies": {"r²SCAN": 3.5, "PBEsol": 3.45, "RPBE": 3.09, "optB86b-vdW": 3.27}, "by Al vacancies": {"r²SCAN": 5.72, "PBEsol": 6.15, "RPBE": 5.13, "optB86b-vdW": 5.46}}, "such a pair's depth under the lowest site, with its vacancy paid for and with no clusters, eV": {"on Rh sites": {"r²SCAN": 0.16, "PBEsol": 0.16, "RPBE": 0.15, "optB86b-vdW": 0.15}}, "lowest of these routes": {"r²SCAN": "by Rh vacancies", "PBEsol": "by Rh vacancies", "RPBE": "by Rh vacancies", "optB86b-vdW": "by Rh vacancies"}}}, "notes_on_the_results": {"doubts": ["The route by Rh vacancies has doubts, which its own record lists."]}, "run_times": ["r²SCAN relaxation of the perfect supercell, in our DFT code (108 atoms): 87 s on 16 vCPUs (AMD EPYC).", "r²SCAN single points at the full cutoff, on the fine mesh with a search for lower electronic states, and on the coarse mesh, in our DFT code, 3 runs (108 atoms): 41 to 46 s each on one H100.", "single points in PBEsol, RPBE, optB86b-vdW, in our DFT code, 3 runs (108 atoms): 11 to 17 s each on one H100.", "relaxations of a reference crystal or molecule in each functional, in our DFT code, 8 runs (1 to 2 atoms): 5 to 16 s each on 8 vCPUs (AMD EPYC, Intel Xeon).", "a search for single sites' forms with the learned potential PET-OMat-S 1.0, which only proposes structures, 2 runs (108 atoms): 42 to 47 s each on 4 vCPUs (Intel Xeon).", "r²SCAN relaxations of one site, in our DFT code, 2 runs (108 atoms): 44 to 48 s each on 8 vCPUs (AMD EPYC 9755)."]}